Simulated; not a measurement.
{"formula": "Ba2FeSnO6", "space_group": "Fm-3m", "property": "relaxed structure and formation energy", "method": {"name": "r²SCAN+U (U = 2.5 eV on Fe)", "program": "dft", "known_error": "On oxides and halides with a U in our tests, it missed measured formation enthalpies by 0.03 eV per atom and volumes by 1% on average. Its competing phases and elements may have used any of our builds. Put on one zero, their energies agreed within 0.13 meV per atom in nine of ten, but about one magnetic run in fifty ended in another state."}, "notes": ["A learned potential took the relaxation's first steps, and DFT finished it. No distortion of lower symmetry was looked for, except any that an order of spins or orbitals brings, so the crystal may be unstable against one.", "The values with spin–orbit coupling rest on a further run, with no atom moved and the spins started along c. All the others leave it out.", "The hull is built from a list of measured and predicted phases of these elements, in the same method. Most of those were relaxed by a learned potential and then loosely by DFT, which in a few left the potential's cell as it was.", "The energies of the metals with a U, and of O₂, F₂ and Cl₂, each have a shift that is fitted to measured formation enthalpies.", "The states at the Fermi level are averaged over about 0.1 eV.", "The formation energy is relative to bcc Ba, Fe's fitted energy, grey Sn and O₂'s fitted energy.", "Our list of phases has no other structure of this formula, so none was compared.", "r²SCAN+U can choose the wrong magnetic order, or give one to a crystal that really has none."], "caution": "Some of these results are doubtful; see the notes after them.", "values": {"formation_energy_eV_per_atom": -2.322, "energy_above_hull_meV_per_atom": 57, "band_gap_eV": 0.0, "states_at_fermi_level_per_eV_per_atom": 0.2, "unenhanced_sommerfeld_coefficient_mJ_per_K2_per_mol_of_atoms": 0.47, "density_g_per_cm3": 6.8, "volume_Å3_per_atom": 13.31, "magnetic_order": "ferromagnetic", "kind_of_order_is_decided_in_this_method": true, "net_moment_μB_per_formula_unit": 4.0, "formation_energy_with_spin_orbit_eV_per_atom": -2.32, "band_gap_with_spin_orbit_eV": 0.0, "states_at_fermi_level_with_spin_orbit_per_eV_per_atom": 0.2, "dimensions_of_bonding": 3, "is_polar": false, "nearest_neighbours_Å": {"Fe–O": 1.98, "Sn–O": 2.07, "Ba–O": 2.87}, "neighbours": {"Ba": "12 O at 2.87 Å [BaO₁₂ cuboctahedron]", "Fe": "6 O at 1.98 Å [FeO₆ octahedron]", "Sn": "6 O at 2.07 Å [SnO₆ octahedron]", "O": "1 Fe at 1.98 Å, 1 Sn at 2.07 Å (Fe–O–Sn 180°) and 4 Ba at 2.87 Å"}, "shortest_distances_of_other_pairs_Å": {"Ba–Fe": 3.51, "Ba–Sn": 3.51}, "lowest_mixture_of_other_formulas": [{"formula": "BaFeO3", "space_group": "R3m", "share_of_atoms": 0.5, "formation_energy_eV_per_atom": -2.208}, {"formula": "BaSnO3", "space_group": "Pm-3m", "share_of_atoms": 0.5, "formation_energy_eV_per_atom": -2.552, "structure_is_from": "the Materials Project"}], "energy_above_that_mixture_meV_per_atom": 57}, "structure": {"cell": {"a": 8.105}, "sites": [["Ba", "8c", 0.25, 0.25, 0.25], ["Fe", "4a", 0, 0, 0], ["Sn", "4b", 0.5, 0.5, 0.5], ["O", "24e", 0.2445, 0, 0]], "relaxed_in": "r²SCAN+U (U = 2.5 eV on Fe)", "before_relaxation": {"source": "a calculated one from the Alexandria database", "space_group": "Fm-3m", "cell": {"a": 8.26}, "sites": [["Ba", "8c", 0.25, 0.25, 0.25], ["Fe", "4a", 0, 0, 0], ["Sn", "4b", 0.5, 0.5, 0.5], ["O", "24e", 0.2463, 0, 0]]}}, "notes_on_the_results": {"notes": ["Through its 12 O, Ba shares faces with 6 Ba, 4 Fe and 4 Sn, and corners with 12 Ba. Through its 6 O, Fe shares faces with 8 Ba, and corners with 6 Sn. Through its 6 O, Sn shares faces with 8 Ba, and corners with 6 Fe.", "The Fe ions lie on a symmetry axis and, by a rough count from the net moment, may have their d level partly filled. Uniform strains that split it led to no clearly lower state, but no run started from a Jahn–Teller distortion that alternates from ion to ion. So r²SCAN+U could have missed a gap that needs such a distortion, or an order of the orbitals or charges.", "Occupations of the d shells' natural orbitals, out of 1 for each spin, with U = 2.5 eV on Fe: Fe, majority 1.00 × 3, 0.91 × 2 and minority 0.28 × 2, 0.14 × 3.", "The electrons with a U may settle in several states, and this is the lowest that a search found in this cell.", "Its electrons could fill whole bands, but these overlap the next by at least 0.77 eV.", "The crystal comes out as a metal with its U, which suits insulators: a U favours moments, and an order of charges or orbitals that would open a gap can be missed."]}, "run_times": {"relaxation_and_ground_state": ["The learned potential PET-OMat, first guess at the structure, which DFT may not use (10 atoms): 12 s on 4 vCPUs (AMD EPYC).", "r²SCAN+U single point, 16 runs (spin-polarised): from 6 s (10 atoms, 4×4×4 k-mesh) to 20 s (20 atoms, 108 k-points, light settings) on 4 vCPUs (AMD EPYC), summing to 3.0 min.", "r²SCAN+U single point, 3 runs (spin-polarised): from 11 s (40 atoms, 64 k-points, light settings) to 50 s (40 atoms, 256 k-points) on 16 vCPUs (AMD EPYC), summing to 77 s.", "r²SCAN+U search for the lowest filling of the orbitals, 2 runs (10 atoms, 16 k-points, spin-polarised, light settings): 7 to 24 s each on 4 vCPUs (AMD EPYC).", "r²SCAN+U relaxation, 3 runs (spin-polarised, 5 steps): from 11 s (10 atoms, 7×7×7 k-mesh) to 40 s (40 atoms, 100 k-points) on 16 vCPUs (AMD EPYC), summing to 71 s.", "r²SCAN+U single point (10 atoms, 6×6×6 k-mesh, light settings): 7 s on 4 vCPUs (AMD EPYC).", "r²SCAN+U single point with band energies (10 atoms, 1,024 k-points, bands at 72 k-points, spin-polarised): 13 s on 16 vCPUs (AMD EPYC).", "r²SCAN+U single point with band energies (10 atoms, 1,024 k-points, bands at 5 k-points, spin-polarised): 17 s on 4 vCPUs (AMD EPYC).", "r²SCAN+U single point with density of states (10 atoms, 5×5×5 k-mesh, 10×10×10 k-mesh for the density of states, spin-polarised): 13 s on 4 vCPUs (AMD EPYC).", "r²SCAN+U+SOC single point with density of states (10 atoms, 5×5×5 k-mesh, 10×10×10 k-mesh for the density of states): 18 s on 16 vCPUs (AMD EPYC).", "Together these used 65 vCPU-minutes."]}}